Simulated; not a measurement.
{"formula": "BeH2", "space_group": "Ibam", "property": "the elastic constants, and the bulk, shear and Young's moduli", "method": {"name": "small strains, starting from the crystal as relaxed in LDA", "program": "our DFT code", "run_in": "LDA", "as_run": ["Our DFT code strained the relaxed crystal, in LDA."], "in_general": "The cell is strained slightly along each independent direction, its atoms are relaxed, and the elastic constants are read from the stresses, in the ground state's own method and magnetic order. The moduli are Hill's means for a dense polycrystal at 0 K. They say how a perfect crystal gives at first, and nothing of when it yields or breaks. Our DFT code, VASP or ABINIT gives the forces and stresses, and our own scripts fit the constants to them. Outside our DFT code they also relax the atoms, and they correct VASP's stress for its cutoff."}, "notes": ["Our DFT code strained the relaxed crystal, in LDA."], "structure": {"cell": {"a": 3.914, "b": 8.634, "c": 7.433}, "sites": [["Be", "4a", 0, 0, 0.25], ["Be", "8j", 0.1207, 0.1681, 0], ["H", "8j", 0.2439, 0.8219, 0], ["H", "16k", 0.2469, 0.0896, 0.1548]], "relaxed_in": "LDA", "starting_structure": "a measured one from the Crystallography Open Database"}, "values": {"bulk_modulus_in_GPa": 32, "shear_modulus_in_GPa": 31, "Young's_modulus_in_GPa": 70}, "notes_on_the_results": {"notes": ["Elastic constants in GPa (atoms relaxed under strains of about 1%, x along a and y in the plane of a and b): C₁₁ = 65.1, C₁₂ = 5.4, C₁₃ = 5.0, C₂₂ = 83.5, C₂₃ = 13.9, C₃₃ = 100, C₄₄ = 34.5, C₅₅ = 20.6, C₆₆ = 28.3.", "A polycrystal, by Hill's mean: bulk modulus 32.3 GPa, shear modulus 30.7 GPa, Young's modulus 70.0 GPa, Poisson's ratio 0.14."]}, "run_times": {"this_calculation": ["Our DFT code, LDA relaxation in a fixed cell for the elastic constants, 6 runs (18 atoms, 144 k-points): from 5 s to 16 s (both of those: 5 steps) on 16 vCPUs, summing to 47 s.", "Our DFT code, LDA relaxation in a fixed cell for the elastic constants (18 atoms, 144 k-points, 1 step): 8 s on 4 vCPUs (AMD EPYC).", "Together these used 13 vCPU-minutes."]}}